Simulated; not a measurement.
{"property": "binding energies and charge levels of a defect pair", "host": "α-quartz SiO₂", "formula": "SiO2", "space_group": "P3_221", "defect": "an interstitial H next to an interstitial H", "symbol": "H_i–H_i", "method": "The defects' values and the gaps are calculated by DFT, and not measured. The main ones are the hybrid HSE06's, with PBE0's and r²SCAN's beside them where those were obtained. The program is the DFT code, a plane-wave PAW code, at 420 eV, with one mean-value k-point in each supercell. In every functional the cell is held at r²SCAN's lattice, and the host's sites and the distances between them are r²SCAN's. At each charge r²SCAN relaxed many starts in the small cell (sites, bonds made or broken, spins and random moves), and the best of those in the main cell. HSE06 then relaxed the best few at the charges that might be stable, with further starts where a carrier might settle on one atom. PBE0, whose gap is wider, relaxed HSE06's lowest states again. Charged cells have Kumagai and Oba's correction (Phys. Rev. B 89, 195205), by our own code, with the static permittivity. Band edges are the perfect crystal's in the same functional, a hybrid's from a coarse mesh plus r²SCAN's change to a fine one, and they aren't shifted to the measured gap. As a check of the size, r²SCAN's lowest structures were relaxed again in the large cell. There is no spin–orbit coupling, dispersion term or vibrational energy. Each run's spin is collinear and fixed. Open shells with no net spin were tried only on dangling bonds in a covalent crystal, or where some moments had turned over by themselves. Holes on separate anions were mostly tried only with parallel spins, so their net spin is undecided.", "known_error": "Against 60 measured levels of pairs, most of them in Si and none a deep one in an oxide, this method's HSE06 missed by 0.09 eV on average and by at most 0.42, so close levels or spins may be in the wrong order, and 14 of the 60 came out metastable or at or beyond a band's edge. Against 18 measured binding energies HSE06 missed by 0.21 eV on average and by at most 0.74, nearly always binding too strongly. Other functionals' values weren't checked against measurements. Levels in wide-gap oxides and nitrides are probably less sure, since they move with the share of exact exchange. The large cell moved about 95% of r²SCAN's levels and bindings by 0.09 eV or less, though it tends to move a layered host's further. Searching 61 defects again, with three times the random moves, found a lower state in HSE06 for 5 of them, by 0.2 to 0.5 eV, and at 7 of 183 stable charges.", "definitions": "The two parts are nearest neighbours of their kinds of site, and an interstitial lies beside its partner or on an atom beside it. A binding energy is the separate parts' energy less the pair's, so it's positive where they attract. At a fixed charge the parts share it in the cheapest way that their counted states allow, which may leave a hole (h⁺) or an electron (e⁻) to the crystal. At a given Fermi level each has its own stable charge, and electrons come and go at that level. A neutral defect is the lowest of its neutral state and its charged ones with their carriers given to the crystal, at the band's edge or self-trapped. Each charge has the lowest sites, shape and spin that were found for it, so a level may join states on unlike sites. Levels are thermodynamic. Stable charges, structures and unlabelled values are HSE06's. A level at or just beyond an edge is of a localised state, and may lie inside the real gap, above all where HSE06's is too narrow. Another functional's values are for the same charges, from its own valence band, and may lie outside its own gap. They're left out where no such state was obtained in it, or its lowest isn't counted. A state isn't counted if a carrier has over 30% of its weight spread on the far half of the atoms, so shallow, hydrogen-like levels are missing, and such a donor or acceptor shows as charged across the gap. Nor is one in which the host breaks down at an extreme charge, by joining its anions with more holes than the parts bring or by further atoms leaving their sites, though most that have a milder charge's shape do count, as do most pairs with v_O at +2. Such states weren't searched in full. A state's energy is its cell's less the perfect cell's, with its electrons exchanged at the valence band's top and no reservoir for its atoms. Its nearest atoms are in Å from its middle. An atom's moment is the spin in its share of the cell, which can be a neighbour's dangling bond's. A small v is a vacancy.", "notes_with_values_in_HSE06_unless_they_name_another_method": ["Some of these results are doubtful; see the notes after them."], "band_gap_eV": {"HSE06": 7.78, "PBE0": 8.55, "r2SCAN": 6.6}, "binding_energies": {"at_fixed_charge": [{"reaction": "H_i(+1) + H_i(+1) → H_i–H_i(+2)", "binding_eV": {"HSE06": -1.15, "PBE0": -1.15, "r2SCAN": -1.15}}, {"reaction": "H_i(-1) + H_i(+1) → H_i–H_i(0)", "binding_eV": {"HSE06": 3.7, "PBE0": 3.71, "r2SCAN": 3.77, "r2SCAN_in_the_large_cell": 3.79}}, {"reaction": "H_i(-1) + H_i(-1) → H_i–H_i(-2)", "binding_eV": {"HSE06": -0.63, "PBE0": -0.63, "r2SCAN": -0.6, "r2SCAN_in_the_large_cell": -0.61}}], "by_fermi_level_in_HSE06": [{"fermi_level": "the valence band's top", "reaction": "H_i(+1) + H_i(+1) → H_i–H_i(+2)", "binding_eV": {"HSE06": -1.15}}, {"fermi_level": "mid-gap", "reaction": "H_i(+1) + H_i(+1) + 2 e⁻ → H_i–H_i(0)", "binding_eV": {"HSE06": 1.24}}, {"fermi_level": "the conduction band's bottom", "reaction": "H_i(-1) + H_i(-1) → H_i–H_i(-2)", "binding_eV": {"HSE06": -0.63}}], "between_neutral_defects_in_HSE06": {"binding_eV": {"HSE06": 4.6}, "with_their_carriers_in_the_crystal": []}}, "stable_charges_in_HSE06": [2, 0, -2], "charge_transition_levels": [{"transition": "(+2/0)", "above_valence_band_eV": {"HSE06": 2.7, "PBE0": 3.09, "r2SCAN": 1.74}, "below_conduction_band_in_HSE06_eV": 5.08}, {"transition": "(0/-2)", "above_valence_band_eV": {"HSE06": 7.29, "PBE0": 7.69, "r2SCAN": 6.39, "r2SCAN_in_the_large_cell": 6.41}, "below_conduction_band_in_HSE06_eV": 0.49}], "levels_of_metastable_charges_between": [{"transition": "(-1/-2)", "above_valence_band_eV": {"HSE06": 5.76}, "below_conduction_band_in_HSE06_eV": 2.02}], "parts_alone": {"H_i": {"stable_charges_in_HSE06": [1, -1], "charge_transition_levels": [{"transition": "(+1/-1)", "above_valence_band_eV": {"HSE06": 5.12, "PBE0": 5.52, "r2SCAN": 4.2, "r2SCAN_in_the_large_cell": 4.21}, "below_conduction_band_in_HSE06_eV": 2.66}], "levels_of_metastable_charges_between": [{"transition": "(+1/0)", "above_valence_band_eV": {"HSE06": 5.57, "PBE0": 5.96, "r2SCAN": 4.54, "r2SCAN_in_the_large_cell": 4.53}, "below_conduction_band_in_HSE06_eV": 2.21}, {"transition": "(0/-1)", "above_valence_band_eV": {"HSE06": 4.68, "PBE0": 5.08, "r2SCAN": 3.87, "r2SCAN_in_the_large_cell": 3.89}, "below_conduction_band_in_HSE06_eV": 3.11}]}}, "states": [{"method": "HSE06", "charge": 2, "stable_for_fermi_levels_eV": [0.0, 2.7], "net_spin_μB": 0, "structure": "One H lies between the sites, with 1 O at 1.01 Å. One H lies between the sites, with 1 O at 1.00 Å. Those two atoms are 3.79 Å apart.", "energy_eV": {"HSE06": -36.259}, "of_which_Kumagai_Oba_correction_eV": 1.497, "nearest_atoms": ["H -1.87 0.01 0.32", "H 1.87 -0.01 -0.32", "O 1.02 -0.54 -0.23", "O -1.30 0.70 -0.15", "O -2.38 -1.49 1.18", "O 3.43 0.99 -0.46", "Si -0.26 -0.05 -1.26"], "next_state_found": {"method": "HSE06", "higher_by_eV": {"HSE06": 0.16}, "net_spin_μB": 0, "structure": "One H lies between the sites, with 1 O at 1.00 Å. One H lies between the sites, with 1 O at 1.00 Å. Those two atoms are 2.33 Å apart."}}, {"method": "HSE06", "charge": 0, "stable_for_fermi_levels_eV": [2.7, 7.29], "net_spin_μB": 0, "structure": "One H lies between the sites, with 1 H at 0.73 Å, 4 O at 2.16 to 2.45 Å and 2 Si at 2.49 to 2.50 Å. One H lies between the sites, with 1 H at 0.73 Å, 8 O at 2.19 to 2.61 Å and 2 Si at 2.57 to 2.58 Å. Those two atoms are 0.73 Å apart.", "energy_eV": {"HSE06": -30.862}, "of_which_Kumagai_Oba_correction_eV": 0, "nearest_atoms": ["H 0.18 -0.32 0.00", "H -0.18 0.32 0.00", "O 2.33 -0.26 -0.18", "O -0.95 -2.15 0.18", "O -0.32 1.77 -1.63", "O -1.38 1.16 1.64"]}, {"method": "HSE06", "charge": -1, "stable_for_fermi_levels_eV": null, "net_spin_μB": 1, "structure": "One H lies between the sites, with 1 H at 1.39 Å and 1 Si at 1.63 Å. One H lies between the sites, with 1 H at 1.39 Å and 1 Si at 1.63 Å. Those two atoms are 1.39 Å apart. Its largest moments, in μB, are 0.40 on H and 0.40 on H.", "energy_eV": {"HSE06": -22.041}, "of_which_Kumagai_Oba_correction_eV": 0.33}, {"method": "HSE06", "charge": -2, "stable_for_fermi_levels_eV": [7.29, 7.78], "net_spin_μB": 0, "structure": "One H lies between the sites, with 1 Si at 1.51 Å. One O lies between the sites, with 2 Si at 1.63 to 1.73 Å. One H lies between the sites, with 2 Si at 1.64 to 1.83 Å. A 2-fold site of O is empty, 1.68 Å from the H, 1.00 Å from the O and 1.27 Å from the H.", "energy_eV": {"HSE06": -16.28}, "of_which_Kumagai_Oba_correction_eV": 1.361, "nearest_atoms": ["H -1.35 0.31 0.21", "O 0.73 0.62 -0.78", "H 0.36 -0.93 0.72", "Si -0.05 0.86 0.75", "Si 1.21 -0.94 -0.69", "O 2.42 -1.66 0.23"], "next_state_found": {"method": "HSE06", "higher_by_eV": {"HSE06": 0.07}, "net_spin_μB": 0, "structure": "One H lies between the sites, with 1 Si at 1.54 Å. One H lies between the sites, with 1 Si at 1.54 Å. Those two atoms are 2.21 Å apart."}}], "search": {"charges_tried": [-4, -3, -2, -1, 0, 1, 2], "r2SCAN_relaxations_in_the_small_cell": 423, "r2SCAN_relaxations_in_the_main_cell": 44, "HSE06_relaxations": 11}, "host_crystal": {"lattice": "relaxed in r²SCAN", "primitive_cell_Å": ["4.9208 0.0000 0.0000", "-2.4604 4.2615 0.0000", "0.0000 0.0000 5.4165"], "atoms_Å": ["Si 2.3079 0.0000 3.6110", "Si -1.1539 1.9987 1.8055", "Si 1.3064 2.2628 0.0000", "O -1.0889 3.1153 2.9720", "O 0.3069 1.7608 1.1665", "O 0.7820 3.6469 4.7775", "O 3.2424 0.6146 2.4444", "O 1.3715 1.1462 4.2499", "O 2.7673 2.5007 0.6389"], "static_permittivity_in_r2SCAN_xx_yy_zz": [4.4, 4.4, 4.6], "supercells": {"small": {"atoms": 72, "nearest_image_Å": 10.1}, "main": {"atoms": 144, "nearest_image_Å": 13, "matrix": [[-2, 1, 0], [-2, -3, 0], [2, 1, 2]], "k_point": [0.23, -0.23, -0.25]}, "large": {"atoms": 288, "nearest_image_Å": 16.9}}}, "notes_on_the_results": {"notes_with_values_in_HSE06_unless_they_name_another_method": ["H_i–H_i(+2) was, in r²SCAN, 0.50 eV lower with its parts further apart, which isn't counted.", "H_i–H_i(-2) has more of the host's atoms off their sites than at +2, so its further carriers may be held by the rearranged host as much as by the defect."]}, "run_times": ["search of many r²SCAN relaxations, four at a time, in the small cell, 9 runs (73 to 74 atoms): 499 to 1,381 s each on 16 vCPUs (AMD EPYC).", "r²SCAN relaxation, in the main cell, 45 runs: 28 to 209 s each on 8 vCPUs (AMD EPYC, Intel Xeon).", "HSE06 band edges, in the primitive cell (9 atoms): 14 s on 32 vCPUs (AMD EPYC).", "r²SCAN band edges, in the primitive cell, 2 runs (9 atoms): 5 to 16 s each on 32 vCPUs (AMD EPYC).", "HSE06 relaxation, in the main cell, 12 runs: 5 to 15 s each on one H100.", "r²SCAN relaxation, in the large cell: 27 s on 32 vCPUs (AMD EPYC).", "r²SCAN relaxation, in the large cell, 3 runs: 5 to 6 s each on one H100.", "PBE0 relaxation, in the main cell, 4 runs: 5 to 6 s each on one H100.", "PBE0 band edges, in the primitive cell (9 atoms): 12 s on 32 vCPUs (AMD EPYC)."]}